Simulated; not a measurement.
{"formula": "In3SiF7", "space_group": "Cm", "property": "surface energy and band edges", "of": {"face": "(1 0 0)", "terminations": ["3 F, with F at 0.81 Å beneath it as cut", "3 F, with In at 0.77 Å beneath it as cut"]}, "method": {"name": "r²SCAN+rVV10 on a slab", "program": "dft"}, "notes": ["The slab's two sides differ, so its energy and stress are their means, and any pair of numbers is in the order of the terminations.", "The slab is bare and stoichiometric. A learned potential (PET-OMat) chose its cut.", "The remaining notes are on the crystal's structure and ground state.", "The gap of a halide in r²SCAN+rVV10 is typically 25 to 35% too narrow, by our tests."], "caution": "Some of these results are doubtful; see the notes after them.", "structure": {"cell": {"a": 7.763, "b": 7.684, "c": 6.874, "beta": 116.73}, "sites": [["In", "2a", 0, 0, 0], ["In", "4b", 0.0281, 0.2422, 0.5516], ["Si", "2a", 0.5291, 0, 0.1073], ["F", "2a", 0.0543, 0, 0.3566], ["F", "2a", 0.3946, 0, 0.2496], ["F", "2a", 0.6687, 0, 0.9796], ["F", "4b", 0.1719, 0.3427, 0.2835], ["F", "4b", 0.3864, 0.1563, 0.9444]], "relaxed_in": "r²SCAN+rVV10", "starting_structure": "a calculated one from the Alexandria database", "slab": {"atoms": 66, "thickness_A": 20.8, "surface_cell": {"a": 6.87, "b": 7.68, "gamma": 90.0}}}, "values": {"mean_surface_energy_J_per_m2": null, "ionisation_energy_eV": null, "electron_affinity_eV": null}, "ground_state": {"method": "r²SCAN+rVV10", "program": "dft", "energy_above_hull_meV_per_atom": 32, "magnetic_order": "none"}, "notes_on_the_results": {"notes": ["As cut, the slab has an electric field inside, from a polar cut or from charge that passes between its sides, and it wasn't relaxed. Another termination of this face needn't have one. Such a field tilts a slab's levels, and makes its energy depend on its thickness. So its figures are unreliable, and none is given as a value.", "The cut breaks 5.7 In–F (2.51 to 2.62 Å) bonds per nm², besides 1.9 In–F (2.76 Å) contacts, for the two new faces together."], "on_the_method": {"known_error": "None applies, since it gives no value."}}, "run_times": {"this_property": ["The learned potential PET-OMat, first guess at the structure, which DFT may not use (11 atoms): 10 s on 4 vCPUs (AMD EPYC).", "The learned potential PET-OMat, screening and relaxations of candidate slabs, 5 runs (at most 128 atoms): from 1.7 min (1 face) to 8.2 min (12 faces) on 16 vCPUs (AMD EPYC), summing to 17 min.", "r²SCAN+rVV10 single point, 18 runs: from 7 s (22 atoms, 30 k-points) to 4.3 min (55 atoms, 80 k-points, cell with vacuum) on 16 vCPUs (AMD EPYC), summing to 15 min.", "r²SCAN+rVV10 single point, 6 runs: from 10 s (11 atoms, 60 k-points) to 25 s (22 atoms, 40 k-points) on 4 vCPUs (AMD EPYC), summing to 82 s.", "r²SCAN+rVV10 relaxation in a fixed cell, 2 runs (6 k-points, cell with vacuum, 14 steps): 51 s (44 atoms) and 1.7 min (66 atoms) on 16 vCPUs (AMD EPYC).", "r²SCAN+rVV10 single point with band energies (66 atoms, 8 k-points, bands at 22 k-points, cell with vacuum): 76 s on 16 vCPUs (AMD EPYC).", "r²SCAN+rVV10 single point with band energies, 2 runs (11 atoms, 45 k-points, bands at 1 k-point): 6 to 7 s each on 4 vCPUs (AMD EPYC).", "HSE06 single point with band energies (11 atoms, 45 k-points, bands at 6 k-points): 23 s on 16 vCPUs (AMD EPYC).", "Together these used 9.9 vCPU-hours.", "These runs were for 10 cuts of its faces together."]}}